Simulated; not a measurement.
{"material": "amorphous Si₃N₄", "defect": "interstitial Zn", "method": "These results are calculated by density functional theory, in the hybrid HSE06 unless a key names another functional. The film is modelled by 6 periodic cells, with no surface, which were chosen from 32 for a low energy, a wide gap and few dangling bonds. First learned NEP potentials quenched them from the melt at about 20 K/ps and a chosen density, with springs against gas molecules, and the learned PET-MAD-S 1.6 annealed those. r²SCAN then aged each by keeping whichever of over 100 local disturbances lowered it, and r²SCAN+rVV10 relaxed it to zero stress. Plain r²SCAN then relaxed its atoms once more. Each site is a random hollow of a cell. The film only relaxes about the defect, and isn't melted or annealed with it, so an impurity that was there during growth may be bonded otherwise. The search can move the defect by a bond or more, and to another place at each charge. Our plane-wave PAW DFT code relaxed each charge at fixed volume and spin, first in r²SCAN (500 eV) from distorted starts and from the neighbouring charges' structures, and then in HSE06 (450 eV) from the best of those, at Γ. Spin–orbit coupling and zero-point motion are left out. Charged cells have Kumagai and Oba's correction, and vertical levels that of Gake et al., both in our own code, with the film's dielectric constants from perturbation theory in r²SCAN, at Γ in one to three of its cells.", "known_error": "In our tests, mostly on vacancies, H and main-group guests in oxides and nitrides, a site's thermodynamic level in HSE06 moved by 0.05 eV in VASP at the same structures (root mean square), by 0.2 in a cell four times as large, and by 0.2 with 60% more starts, which moved a mean of six sites by 0.1. Most hardly moved, and a few by 1 eV or more. Those starts moved HSE06's vertical levels by 0.4 eV, and formation energies in both HSE06 and r²SCAN by 0.2, apart from two sites in Si₃N₄. Where we compared them, HSE06's gaps of such cells lay from about 1.5 eV under measured ones (SiO₂ and AlN) to about 1 over (Nb₂O₅), so whether a level near an edge is in a real film's gap isn't settled.", "check_against_measurements": "We found no measured level of an identified defect in an amorphous nitride. In HSE06, eleven vertical levels in amorphous oxides were 0.9 eV from measured absorption, photoemission and detrapping energies (root mean square), which misses our bar of 0.6, though an absorption also has the attraction that these leave out. The error in a change was 1.2 eV, against 2.1 for predicting none. HSE06's thermodynamic levels in two silicate glasses failed against redox potentials in melts: under 80% of pairs were in order, and changes were worse than predicting none. A melt compensates each charge and these cells don't, and the errors follow the defect's charge, by about 1 eV for each unit.", "definitions": "A level is the Fermi level at which two relaxed charges are equal in energy, whatever barrier lies between them. A vertical level keeps the atoms of its first charge, and has no attraction between electron and hole. Each method's edges are its own highest filled and lowest empty levels of the same cell with nothing added. They can be tail states, and they and the film's own traps can lie on the miscoordinated atoms that a fast quench leaves. U is the level at which a charge gains an electron less that at which it loses one. It is given only at sites where every carrier is on or beside the defect, and the spin on the Zn changes in both steps with no bond between anions made or broken, so its mean needn't be the difference of the mean levels. A carrier counts as spread if under about half of it lies in a sphere of 15 atoms' volume. So small a cell can't hold a shallow, hydrogen-like state. A state with no unpaired electron is spin-restricted. Each method has its own state of each charge, which is the lowest that it found, except that one with a spread carrier has to be 0.7 eV lower to count, and one with a carrier trapped elsewhere 0.5 eV. Charges that weren't tried can be lower, as the film itself can trap further carriers. A bond is any contact within 0.45 Å of the covalent radii's sum that no third atom bridges at over 80°. Formation energies have the Fermi level at the method's own valence edge, and exchange atoms with hcp Zn. They leave out what the glass itself gained, where undoing the defect shows a gain. If the Zn held all the change, its formal valence would be the charge. An atom's spin or share is that in its Voronoi cell.", "charges_tried": ["+2", "+1", "0"], "site": "6 of 6", "place_angstrom": [7.8, 4.28, 8.67], "the_host_cells_atoms_by_number_of_bonds_in_r2scan": {"N": {"2": 1, "3": 60, "4": 3}, "Si": {"4": 46, "5": 2}}, "structure_before_relaxing_made_from_the_r2scan_host": {"lattice_angstrom": [[10.866, -0.088, 0.295], [-0.088, 10.494, 0.04], [0.295, 0.04, 10.724]], "positions_angstrom": {"N1": [0.56, 8.47, 8.02], "N2": [6.77, 1.31, 4.65], "N3": [5.46, 4.02, 6.15], "N4": [11.08, 0.32, 6.67], "N5": [6.6, 5.44, 7.87], "N6": [0.58, 2.93, 6.94], "N7": [1.44, 10.17, 0.39], "N8": [7.88, 6.0, 10.3], "N9": [8.5, 2.17, 2.71], "N10": [9.16, 0.1, 4.57], "N11": [7.4, 5.54, 5.11], "N12": [8.8, 4.0, 6.97], "N13": [10.14, 1.67, 0.5], "N14": [2.56, 9.46, 6.2], "N15": [0.53, 8.18, 5.36], "N16": [10.78, 8.97, 2.85], "N17": [2.85, 3.93, 5.92], "N18": [7.27, 5.29, 2.46], "N19": [3.77, 9.6, 8.88], "N20": [6.74, 8.08, 8.52], "N21": [9.9, 2.83, 4.82], "N22": [2.49, 5.02, 10.79], "N23": [3.82, 8.86, 0.98], "N24": [2.73, 0.16, 2.77], "N25": [8.17, 10.1, 2.03], "N26": [4.64, 6.51, 2.17], "N27": [5.17, 9.72, 3.69], "N28": [9.37, 2.07, 8.68], "N29": [5.74, 4.02, 1.01], "N30": [5.74, 1.39, 2.04], "N31": [5.2, 10.49, 7.02], "N32": [3.22, 2.82, 1.86], "N33": [2.08, 2.42, 10.16], "N34": [2.97, 1.57, 7.5], "N35": [4.16, 4.04, 8.75], "N36": [0.48, 3.46, 2.01], "N37": [10.99, 0.88, 2.86], "N38": [0.36, 0.39, 8.91], "N39": [8.87, 3.8, 0.54], "N40": [10.94, 6.4, 10.22], "N41": [3.0, 8.14, 3.52], "N42": [2.31, 6.0, 8.01], "N43": [2.71, 6.46, 5.18], "N44": [4.73, 4.79, 3.91], "N45": [5.19, 7.09, 4.96], "N46": [8.89, 6.88, 6.83], "N47": [2.33, 7.55, 10.11], "N48": [9.02, 7.32, 1.6], "N49": [9.65, 6.61, 4.09], "N50": [7.03, 9.1, 5.88], "N51": [7.68, 1.71, 10.8], "N52": [6.64, 2.66, 8.36], "N53": [9.05, 9.47, 7.54], "N54": [0.88, 6.53, 1.98], "N55": [0.31, 5.39, 5.89], "N56": [9.08, 8.6, 9.98], "N57": [6.46, 8.27, 0.68], "N58": [6.57, 10.36, 9.38], "N59": [4.82, 1.87, 10.21], "N60": [4.96, 6.52, 9.99], "N61": [7.26, 7.85, 3.43], "N62": [4.25, 1.96, 4.33], "N63": [1.7, 2.18, 4.42], "N64": [8.2, 1.24, 6.52], "Si65": [0.89, 9.34, 6.56], "Si66": [2.95, 9.13, 10.43], "Si67": [10.32, 6.74, 5.67], "Si68": [1.88, 3.47, 0.88], "Si69": [6.73, 0.32, 6.06], "Si70": [2.07, 5.41, 6.33], "Si71": [3.76, 9.37, 2.68], "Si72": [5.75, 5.49, 5.22], "Si73": [10.85, 1.45, 8.01], "Si74": [4.27, 3.53, 5.05], "Si75": [6.41, 1.53, 9.67], "Si76": [9.79, 2.87, 1.7], "Si77": [5.62, 3.99, 7.84], "Si78": [1.17, 6.35, 0.41], "Si79": [3.48, 2.45, 9.13], "Si80": [1.11, 10.22, 2.11], "Si81": [9.62, 10.22, 3.07], "Si82": [3.46, 5.54, 9.41], "Si83": [9.39, 6.96, 10.65], "Si84": [1.24, 7.14, 8.8], "Si85": [5.44, 9.52, 8.44], "Si86": [6.53, 6.42, 9.26], "Si87": [8.01, 6.3, 3.68], "Si88": [8.48, 1.75, 4.43], "Si89": [5.54, 5.07, 2.37], "Si90": [2.92, 1.78, 3.28], "Si91": [7.44, 4.7, 0.83], "Si92": [7.69, 8.43, 1.91], "Si93": [6.12, 8.46, 4.52], "Si94": [4.84, 7.47, 0.77], "Si95": [11.19, 2.34, 3.77], "Si96": [7.95, 5.44, 6.74], "Si97": [9.18, 2.37, 10.31], "Si98": [10.43, 7.3, 2.68], "Si99": [4.79, 2.54, 1.08], "Si100": [10.35, 3.78, 6.24], "Si101": [3.87, 6.66, 3.83], "Si102": [8.17, 2.56, 7.61], "Si103": [7.41, 8.99, 9.97], "Si104": [7.93, 8.29, 7.11], "Si105": [7.45, 1.14, 1.7], "Si106": [10.16, 9.35, 8.9], "Si107": [2.25, 8.09, 5.03], "Si108": [3.48, 10.44, 7.3], "Si109": [5.49, 0.96, 3.66], "Si110": [2.04, 2.47, 6.17], "Si111": [0.99, 1.05, 10.33], "Si112": [9.46, 0.06, 6.2], "Zn113": [7.8, 4.28, 8.67]}}, "gap_in_hse06_ev": 3.91, "gap_in_r2scan_ev": 3.02, "levels": [{"charges": "+2/+1", "above_valence_edge_in_hse06_ev": 1.73, "below_conduction_edge_in_hse06_ev": 2.18, "above_valence_edge_in_r2scan_ev": 1.06}, {"charges": "+1/0", "above_valence_edge_in_hse06_ev": 2.07, "below_conduction_edge_in_hse06_ev": 1.84, "above_valence_edge_in_r2scan_ev": 1.4}], "vertical_levels": [{"from_charge": "+2", "to_charge": "+1", "above_valence_edge_in_hse06_ev": 3.02, "below_conduction_edge_in_hse06_ev": 0.89}, {"from_charge": "+1", "to_charge": "+2", "above_valence_edge_in_hse06_ev": 0.65, "below_conduction_edge_in_hse06_ev": 3.26}, {"from_charge": "+1", "to_charge": "0", "above_valence_edge_in_hse06_ev": 3.15, "below_conduction_edge_in_hse06_ev": 0.76}, {"from_charge": "0", "to_charge": "+1", "above_valence_edge_in_hse06_ev": 0.75, "below_conduction_edge_in_hse06_ev": 3.16}], "u_by_charge_in_hse06_ev": {"+1": 0.34}, "states_in_hse06": [{"charge": "+2", "unpaired_electrons": 0, "lowest_of_the_charges_tried_at_fermi_levels": "below 1.73 eV", "formation_energy_in_r2scan_ev": -0.24, "correction_included_in_hse06_ev": 1.21, "bonds_of_the_added_Zn": "N at 2.04, N at 2.17, N at 2.28, N at 2.33 Å", "unpaired_electrons_tried_in_either_method": [0], "starts": {"HSE06": 1, "r²SCAN": 10}, "largest_force_ev_per_angstrom": 0.019, "relaxed_positions_of_atoms_that_moved_over_0.15_angstrom": {"N12": [8.91, 4.1, 7.21], "N40": [10.84, 6.29, 10.08], "Si97": [9.16, 2.18, 10.32], "Zn113": [9.69, 4.8, 9.29]}}, {"charge": "+1", "unpaired_electrons": 1, "carriers": "on or beside the defect", "lowest_of_the_charges_tried_at_fermi_levels": "above 1.73 eV and below 2.07 eV", "formation_energy_in_r2scan_ev": 0.83, "correction_included_in_hse06_ev": 0.41, "bonds_of_the_added_Zn": "N at 2.00, N at 2.32 Å", "atoms_with_most_spin": [{"atom": "Zn113", "spin": 0.56}], "unpaired_electrons_tried_in_either_method": [1], "starts": {"HSE06": 1, "r²SCAN": 15}, "largest_force_ev_per_angstrom": 0.012, "relaxed_positions_of_atoms_that_moved_over_0.15_angstrom": {"Zn113": [10.71, 4.49, 9.63]}}, {"charge": "0", "unpaired_electrons": 0, "carriers": "on or beside the defect", "lowest_of_the_charges_tried_at_fermi_levels": "above 2.07 eV", "formation_energy_in_r2scan_ev": 2.23, "bonds_of_the_added_Zn": "N at 1.99, Si at 2.31, N at 2.37 Å", "other_minima": [{"uncorrected_energy_over_this_in_hse06_ev": 0.54, "unpaired_electrons": 2, "carriers": "some trapped elsewhere in the film"}], "unpaired_electrons_tried_in_either_method": [0, 2], "starts": {"HSE06": 2, "r²SCAN": 20}, "largest_force_ev_per_angstrom": 0.007, "relaxed_positions_of_atoms_that_moved_over_0.15_angstrom": {"N28": [9.27, 1.74, 8.6], "N39": [8.92, 3.96, 0.82], "N51": [7.75, 1.93, 10.75], "Si97": [9.3, 2.6, 10.13], "Zn113": [10.3, 4.6, 9.52]}}]}